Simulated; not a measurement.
{"formula": "BaSrPd4In2", "space_group": "P-6m2", "property": "electric field gradients and quadrupole couplings", "method": {"name": "r²SCAN", "program": "our DFT code", "known_error": "In our tests on 74 crystals, 83 quadrupole couplings of various elements lay typically 10% from the measured ones, and within 25% four times in five, though small ones can be far off."}, "notes": ["The gradients are for atoms at rest. Vzz is the tensor's principal value of largest size. A coupling is the size of eQVzz/h, for the isotope's tabulated quadrupole moment Q (Stone, IAEA, INDC(NDS)-0833, 2021). A site's number counts its element's sites in the structure's order.", "Spin–orbit coupling is left out, which can move the gradients at and beside In. In our tests it moved some heavy elements' by next to nothing, and Bi's in Bi₂Se₃ by over half."], "caution": "Some of these results are doubtful; see the notes after them.", "structure": {"cell": {"a": 4.644, "c": 10.673}, "sites": [["Ba", "1a", 0, 0, 0], ["Sr", "1d", "1/3", "2/3", 0.5], ["Pd", "2g", 0, 0, 0.3048], ["Pd", "2h", "1/3", "2/3", 0.2135], ["In", "2i", "2/3", "1/3", 0.2597]], "relaxed_in": "r²SCAN", "starting_structure": "a calculated one from the Open Quantum Materials Database"}, "values": {"sites": {"Ba": {"Vzz_1e21_V_per_m2": -14.9, "asymmetry": 0.0, "isotope": "137Ba", "quadrupole_coupling_size_MHz": 85.3, "highest_NQR_line_MHz": 42.6}, "Sr": {"Vzz_1e21_V_per_m2": -7.02, "asymmetry": 0.0, "isotope": "87Sr", "quadrupole_coupling_size_MHz": 51.8, "highest_NQR_line_MHz": 8.63}, "Pd1": {"Vzz_1e21_V_per_m2": 7.46, "asymmetry": 0.0, "isotope": "105Pd", "quadrupole_coupling_size_MHz": 119, "highest_NQR_line_MHz": 35.7}, "Pd2": {"Vzz_1e21_V_per_m2": 9.27, "asymmetry": 0.0, "isotope": "105Pd", "quadrupole_coupling_size_MHz": 148, "highest_NQR_line_MHz": 44.4}, "In": {"Vzz_1e21_V_per_m2": 19.9, "asymmetry": 0.0, "Vzz_axis": "along c", "isotope": "115In", "quadrupole_coupling_size_MHz": 371, "highest_NQR_line_MHz": 61.9}}}, "ground_state": {"method": "r²SCAN", "program": "our DFT code", "energy_above_hull_meV_per_atom": 16, "magnetic_order": "none"}, "notes_on_the_results": {"notes": ["By Löwdin's projections, In's p orbital along the axis of Vzz holds 0.64 electrons, and the two across it 0.77 each on average. These counts move charge from anions to cations, so they compare only between sites with like neighbours, and to about 0.03 electron. In our tests an imbalance of under 0.2 electron followed the gradient poorly.", "The gradient at Pd1 and Pd2 is what is left of large parts that cancel. In our repeats of gradients over 0.3 × 10²¹ V/m² that passed our other checks, our DFT code's and VASP's sizes differed by over a quarter at 3 of 36 sites of Pd and 12 of 55 of Pt.", "At Ba, Sr, Pd1 and Pd2, a coarser mesh of k-points may change the gradient by up to a quarter, or by 0.04 × 10²¹ V/m² where it is small."]}, "run_times": {"this_property": ["Our DFT code, r²SCAN single point with electric field gradients (8 atoms, 2,400 k-points): 21 s on 16 vCPUs (AMD EPYC).", "Our DFT code, r²SCAN single point with electric field gradients (8 atoms, 1,176 k-points): 38 s on 4 vCPUs (AMD EPYC).", "Our DFT code, r²SCAN single point (8 atoms, 605 k-points): 31 s on 4 vCPUs (AMD EPYC).", "Together these used 10 vCPU-minutes."]}}